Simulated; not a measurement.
{"formula": "Sc3HfZn2", "space_group": "P4/mmm", "property": "orbital make-up of the electronic states", "method": {"name": "r²SCAN, with Löwdin's projections of the states", "program": "our DFT code", "known_error": "In our tests on 61 crystals, our DFT code and VASP agreed within 0.05 eV on a centre and 1 point on a share nine times in ten, but another choice of orbitals often changes a share by 10 to 60% of itself, and typically moves a centre by 0.1 eV, or by 0.3 for an early metal's d and 0.7 for a metal's p."}, "notes": ["Our DFT code projects the states on free atoms' orbitals, made orthogonal by Löwdin's method, and our own script averages over energy, so counts and shares are approximate.", "A shell's centre is the mean energy of the middle 80% of its filled states, over all its element's atoms, and its marks are the means around their 10% and 90% points. Its count includes its share of the bonds, so a formally empty shell has one too.", "In our tests against measurement (in arXiv:1505.05245 and arXiv:2007.11150), r²SCAN put the d states of Zn and Cd 1.6 to 3.2 eV too high.", "Energies are from the Fermi level, and states are counted down to −17 eV. A shell may have gaps between its marks, so its centre is a mean and needn't be a level. Weight in a distant band can pull a mark far out, and the centre too.", "Densities of states are of both spins, and are converged to about 5%, except beside narrow peaks and in dips. Those at the Fermi level are averaged over about 0.1 eV, so beside a steep edge they take in its tail.", "The rest of the states lies in shells that aren't named, such as most elements' outer s, or in no orbital, as between the atoms. Most metals' empty p shells aren't projected on, so their neighbours' counts and shares take in part of that weight.", "The d shell of Sc is wide enough to take in part of the neighbours' states, so its weight in the filled states and at the Fermi level can be too high.", "These states are calculated without spin–orbit coupling, which would split Hf 5d."], "values": {"filled_shells": {"Sc 3d": {"electrons_per_atom": 2.0, "centre_eV": -1.34, "lower_mark_eV": -4.0, "upper_mark_eV": -0.2}, "Hf 5d": {"electrons_per_atom": 3.2, "centre_eV": -1.05, "lower_mark_eV": -2.4, "upper_mark_eV": -0.2}, "Zn 3d": {"electrons_per_atom": 9.9, "centre_eV": -7.21, "lower_mark_eV": -7.4, "upper_mark_eV": -7.0}}, "states_at_the_fermi_level_per_eV_per_atom": 0.86, "mean_states_per_eV_per_atom_in_ranges_from_the_fermi_level": {"−1.5 to 0 eV": 0.91, "−0.3 to 0 eV": 0.99, "0 to 0.3 eV": 0.91, "0 to 1.5 eV": 0.82}, "shares_at_the_fermi_level_percent": {"Sc 3d": 55, "Hf 5d": 23, "Zn 3d": 1, "the rest": 21}, "states_at_the_fermi_level_per_eV_per_atom_of_its_element": {"Sc 3d": 0.95, "Hf 5d": 1.18, "Zn 3d": 0.014}}, "structure": {"cell": {"a": 3.241, "c": 11.495}, "sites": [["Sc", "1a", 0, 0, 0], ["Sc", "2g", 0, 0, 0.3056], ["Hf", "1d", 0.5, 0.5, 0.5], ["Zn", "2h", 0.5, 0.5, 0.1497]], "relaxed_in": "r²SCAN", "starting_structure": "a calculated one from the Alexandria database"}, "ground_state": {"method": "r²SCAN", "program": "our DFT code", "energy_above_hull_meV_per_atom": 44, "magnetic_order": "none"}, "notes_on_the_results": {"notes": ["Within 1.5 eV of the Fermi level the density of states, per eV and atom and averaged over about 0.1 eV, is highest (1.18) at the upper end of that range. Within 1.5 eV of the Fermi level it is lowest (0.62) at +1.15 eV."]}, "run_times": {"this_property": ["Our DFT code, r²SCAN single point with density of states (6 atoms, 363 k-points, 2,400-point k-mesh for the density of states): 36 s on 4 vCPUs (AMD EPYC)."]}}